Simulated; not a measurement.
{"formula": "HfZrO4", "space_group": "Cmmm", "property": "point defect", "of": {"defect": "Cr on Zr's site"}, "method": {"name": "r²SCAN supercell at one k-point, searched from several starting structures in PBEsol, relaxed in VASP, given its energies by single points in our DFT code, corrected for its size, and set against HSE06's band edges, with VASP's changes of energy in a larger supercell of 144 atoms", "program": "VASP 6.6.1 for the supercells' structures, with our DFT code for their energies, our DFT code for the band edges and the permittivity, and pydefect 0.10.1 for the correction", "known_error": "Twenty-nine levels of Ti to Cu, nearly all in tetrahedral semiconductors, were 0.2 eV from measured ones on average, but both in gaps of over 3.5 eV were 0.8 too high; formation energies were 0.5 eV off for Schottky and Frenkel pairs, nearly all in halides, and a like calculation of neutral oxygen vacancies was 0.8 eV off; those tests had no larger supercell. This method failed a later check on 3d metals on a host atom's site, though it would have passed without the cases in Ge. It missed 8 of 35 measured levels, and we allowed at most a fifth. With each missed one put at a band edge, it was off by 19% of the gap on average, and a guess of mid-gap by 23%. That leaves out 10 more, which it hadn't been run for. Of the 19 in hosts other than Ge it missed 1, and was off by 10%, against that guess's 24%. All those tests but the oxygen vacancies' had VASP's energies for the supercells, and not our DFT code's. The cells weren't relaxed again in our DFT code, which would usually change the energies only slightly. A capture's relaxation and emission peak are more sensitive to that."}, "notes": ["Charges from +2 to −2 were calculated, in a supercell of 72 atoms whose images lie 9.7 Å apart. There, at one mean-value k-point, away from Γ, VASP relaxed 34 defect structures with PBEsol, and then, with r²SCAN, the best at each charge that the defect held. A relaxation stops, often at its first step in the second functional, once it is predicted to gain under 4 meV more in the first or 8 meV in the second, and that gain is counted. One that runs out of steps may have up to 50 meV left. The size correction (after Kumagai and Oba) uses a static permittivity of 27 to 32 by axis.", "The remaining notes are on the crystal's structure and ground state.", "The gap in r²SCAN is typically 20 to 30% too narrow, by our tests."], "caution": "Some of these results are doubtful; see the notes after them.", "values": {"host_band_gap_eV": 5.3, "stable_charges": [2, 1, 0, -1, -2], "transition_levels": [{"charges": "+2/+1", "above_valence_band_eV": 0.87, "below_conduction_band_eV": 4.43}, {"charges": "+1/0", "above_valence_band_eV": 1.16, "below_conduction_band_eV": 4.13}, {"charges": "0/-1", "above_valence_band_eV": 1.69, "below_conduction_band_eV": 3.61}, {"charges": "-1/-2", "above_valence_band_eV": 4.75, "below_conduction_band_eV": 0.55}], "formation_energy_with_fermi_level_at_valence_band_top_eV": {"+2": -0.98, "+1": -0.11, "0": 1.05, "-1": 2.74, "-2": 7.49}, "formation_energy_with_fermi_level_in_mid_gap_eV": 0.09, "growth_for_these_energies": {"favours_the_defect": "most", "chemical_potentials_from_elements_at_0_K_eV": {"Cr": -4.44, "Zr": -9.03}, "in_equilibrium_with": ["the phases into which the crystal would decompose, in its place", "O₂ gas at 1000 K and 1 bar", "solid ZrO₂ from the Materials Project", "solid Cr₂O₃ from the Materials Project"]}, "unpaired_electrons": {"+2": 0, "+1": 1, "0": 2, "-1": 3, "-2": 4}, "capture_of_a_carrier": {"charge_before": 0, "captures": "electron", "zero_phonon_line_eV": 3.61, "relaxation_energy_eV": 0.91, "mean_phonon_energy_meV": 77, "huang_rhys_factor": 11.7, "classical_barrier_to_nonradiative_capture_eV": 2.02, "emission_peak_if_radiative_eV": 2.7, "emission_width_at_300_K_eV": 0.65}}, "structure": {"cell": {"a": 6.856, "b": 6.871, "c": 3.238}, "sites": [["Hf", "2a", 0, 0, 0], ["Zr", "2c", 0.5, 0, 0.5], ["O", "4g", 0.3043, 0, 0], ["O", "4j", 0, 0.1935, 0.5]], "relaxed_in": "r²SCAN", "starting_structure": "a calculated one from the Materials Project"}, "ground_state": {"method": "r²SCAN", "program": "our DFT code", "energy_above_hull_meV_per_atom": 52, "magnetic_order": "none"}, "notes_on_the_results": {"notes": ["Aligned by the mean electrostatic potential, HSE06's valence-band top lies 0.70 eV below r²SCAN's, and its conduction-band bottom 0.43 eV above r²SCAN's, whose gap is 4.17 eV with the supercell's settings. These values leave out spin–orbit coupling, which hardly changes the ground state's gap. Unless it is said below, a deep level stays put while those edges move, so its depth changes by that edge's shift.", "The formation energies and levels are from single points in our DFT code with r²SCAN, at the same k-point, on the structures that VASP relaxed: the perfect cell's and the defect's at charges of +2, +1, 0, −1 and −2. The elements' energies are our DFT code's too, as the chemical potentials are. The structures, the spins, the orbitals that decide which states count, the changes in the larger supercell and the relaxation that follows a capture are VASP's. So are r²SCAN's own gap and band edges above, and the energy by which the perfect crystal traps a carrier, which therefore compares only roughly with the energies here.", "With r²SCAN, VASP also relaxed the states that are stable or nearly so in a larger supercell, of 144 atoms whose images lie 13.7 Å apart, and corrected them likewise. That changed their energies by +0.06 eV at +2, −0.04 eV at +1, −0.05 eV at 0, −0.05 eV at −1 and +0.05 eV at −2. The results include those changes, while the structures, the relaxation that follows a capture and any other state's energy are the first cell's. Counting from the valence-band top, the first cell alone gave (+2/+1) at 0.97 eV; (+1/0) at 1.18 eV; (0/−1) at 1.68 eV; (−1/−2) at 4.65 eV.", "At a charge of +2, it has 5 O at 1.74 to 1.86 Å, where Zr had 6 O at 2.10 Å (of which 1 O is now 2.31 Å away). At a charge of +1, with one unpaired electron and 80% of the atoms' spin on one Cr, it has 6 O at 1.73 to 2.27 Å, where Zr had 6 O at 2.10 Å. At a charge of 0, with two unpaired electrons and 90% of the atoms' spin on one Cr, it has 6 O at 1.94 to 2.01 Å, where Zr had 6 O at 2.10 Å. At a charge of −1, with three unpaired electrons and 98% of the atoms' spin on one Cr, it has 6 O at 2.03 to 2.06 Å, where Zr had 6 O at 2.10 Å. At a charge of −2, with four unpaired electrons and 90% of the atoms' spin on one Cr, it has 6 O at 2.10 to 2.16 Å, where Zr had 6 O at 2.10 Å.", "These energies put the crystal 52 meV per atom above its competing phases of other formulas, so it is taken as level with them, which narrows the chemical potentials' range or fixes them.", "At a charge of 0 the defect can capture an electron from the conduction-band bottom, which frees 3.61 eV. The atoms then move, by 1.1 amu^½ Å in mass-weighted distance, and give 0.91 eV to phonons, so the emission peaks at 2.70 eV. Of that relaxation, 0.37 eV is the correction for the cell's size, mostly for the ions' polarisation beyond it. The motion and its forces are only those within the cell. By the forces that set off that motion, the phonons' mean energy is 77 meV, and so the Huang–Rhys factor is 12. That makes the band 0.62 eV wide at half its height in the cold, and 0.65 eV at 300 K. The two states' parabolas cross 2.0 eV up, which is the classical barrier to capture without light. Any error in HSE06's gap passes into these energies. Stiff modes rule the phonons' mean energy, so the Huang–Rhys factor is a lower bound. This isn't the light of a transition within Cr's own d or f shells, which wasn't calculated. The electron is taken from its band's edge, though by this method it first traps itself in this crystal, by 0.37 eV, which would lower the zero-phonon line by as much. In our tests in GaN, this method's emission peaks were 0.15 to 0.9 eV too low.", "At a charge of 0 and −2 at least one starting structure didn't settle, or rearranged the whole cell, and is left out. Where Cr has a partly filled d or f shell, its levels are less sure, since r²SCAN misplaces such a shell.", "O₂ is taken as no richer than at 1000 K and 1 bar, and all else is at 0 K. With the Fermi level less than 0.49 eV above the valence-band top, or less than 2.55 eV below the conduction-band bottom, its energy is below zero, so it would form until it had pushed the Fermi level back. No growth is in equilibrium with so unstable a crystal. Its own atoms' chemical potentials are on average 0.05 eV higher than those that are used, and one element's may be many times that, which would shift the formation energies, but not the levels.", "Only the nearest neighbours are listed, so longer bonds may be left out. HSE06 often makes so wide a gap too narrow, by a few tenths of an eV or, in the widest, by over 2 eV, so levels may lie further from one edge or both than is given, and one just inside the true gap may be missed. The edges' error also passes into the formation energies of charged states, and of those with a shallow or localised carrier.", "The remaining notes are on the crystal's structure and ground state.", "Another structure of this formula, one from the Materials Project in space group I4_1md, lies 15 meV per atom below the crystal."]}, "run_times": {"this_property": ["Our DFT code, r²SCAN single point, 7 runs: from 6 s (6 atoms, 128 k-points) to 2.2 min (72 atoms, 1 k-point, spin-polarised) on 4 vCPUs, summing to 9.1 min.", "Our DFT code, HSE06 single point (6 atoms, 64 k-points): 6 s on 16 vCPUs (AMD EPYC).", "Our DFT code, r²SCAN single point with band energies (6 atoms, 216 k-points, bands at 4 k-points): 4 s on 4 vCPUs (AMD EPYC).", "Our DFT code, r²SCAN DFPT Γ-point phonons, permittivity and Born charges with their ground state (6 atoms, 128 k-points, further k-points of its own for the field's response): 28 s on 4 vCPUs (AMD EPYC).", "pydefect, finite-size charge corrections, 29 runs: 2 to 4 s each on 4 vCPUs, summing to 71 s.", "Its runs, timed or not, include those on the perfect crystal, and any on an element, but not those behind its hull of competing phases."]}}